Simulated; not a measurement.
{"formula": "K4MgH6", "space_group": "P4/mnc", "property": "relaxed structure and formation energy", "method": {"name": "r²SCAN", "program": "dft", "known_error": "On compounds other than oxides and halides in our tests, it missed measured formation enthalpies by 0.06 eV per atom and volumes by 1.6% on average. Its competing phases and elements may have used any of our builds. Put on one zero, their energies agreed within 0.13 meV per atom in nine of ten, but about one magnetic run in fifty ended in another state."}, "notes": ["A learned potential took the relaxation's first steps, and DFT finished it. No distortion of lower symmetry was looked for, except any that an order of spins or orbitals brings, so the crystal may be unstable against one.", "The hull is built from a list of measured and predicted phases of these elements, in the same method. Most of those were relaxed by a learned potential and then loosely by DFT, which in a few left the potential's cell as it was.", "The formation energy leaves out zero-point energy, which matters with so much hydrogen.", "A label such as H1 counts that element's sites, in the structure's order.", "The formation energy is relative to bcc K, hcp Mg and H₂ molecules.", "Our list of phases has no other structure of this formula, so none was compared.", "The gap in r²SCAN is typically 20 to 30% too narrow, by our tests."], "structure": {"cell": {"a": 7.41, "c": 7.779}, "sites": [["K", "8g", 0.1721, 0.6721, 0.25], ["Mg", "2a", 0, 0, 0], ["H", "4e", 0, 0, 0.2491], ["H", "8h", 0.0843, 0.2697, 0]], "relaxed_in": "r²SCAN", "before_relaxation": {"source": "a calculated one from the Alexandria database", "space_group": "P4/mnc", "cell": {"a": 7.414, "c": 7.729}, "sites": [["K", "8g", 0.174, 0.674, 0.25], ["Mg", "2a", 0, 0, 0], ["H", "4e", 0, 0, 0.2522], ["H", "8h", 0.082, 0.2704, 0]]}}, "values": {"formation_energy_eV_per_atom": -0.272, "energy_above_hull_meV_per_atom": 58, "cohesive_energy_eV_per_atom": 2.01, "band_gap_eV": 2.85, "gap_is_direct": false, "least_direct_gap_eV": 3.15, "density_g_per_cm3": 1.45, "volume_Å3_per_atom": 19.41, "magnetic_order": "none", "dimensions_of_bonding": 3, "is_polar": false, "nearest_neighbours_Å": {"Mg–H": 1.94, "K–H": 2.74}, "neighbours": {"K": "6 H (2 at 2.74 and 4 at 2.75 Å)", "Mg": "6 H (2 at 1.94 and 4 at 2.09 Å) [MgH₆ octahedron]", "H1": "1 Mg at 1.94 Å and 4 K at 2.74 Å", "H2": "1 Mg at 2.09 Å and 4 K at 2.75 Å"}, "shortest_distances_of_other_pairs_Å": {"K–Mg": 3.36, "K–K": 3.61}, "lowest_mixture_of_other_formulas": [{"formula": "K2MgH4", "space_group": "I4/mmm", "share_of_atoms": 0.636, "formation_energy_eV_per_atom": -0.352, "structure_is_from": "the Materials Project"}, {"formula": "KH", "space_group": "Fm-3m", "share_of_atoms": 0.364, "formation_energy_eV_per_atom": -0.292, "structure_is_from": "the Materials Project"}], "energy_above_that_mixture_meV_per_atom": 58}, "notes_on_the_results": {"notes": ["No moments survive from a start with parallel spins.", "The band gap is indirect, from A to Γ. The least direct gap lies at Γ."]}, "run_times": {"relaxation_and_ground_state": ["The learned potential PET-MAD, first guess at the structure, which DFT may not use (22 atoms): 13 s on 4 vCPUs (AMD EPYC).", "r²SCAN single point, 2 runs (22 atoms): 15 s (3×3×3 k-mesh, spin-polarised) and 20 s (5×5×5 k-mesh) on 4 vCPUs (Intel Xeon).", "r²SCAN relaxation (22 atoms, 3×3×3 k-mesh, 4 steps): 18 s on 4 vCPUs (Intel Xeon).", "r²SCAN single point with band energies (22 atoms, 3×3×3 k-mesh, bands at 25 k-points): 8 s on 16 vCPUs (Intel Xeon).", "r²SCAN single point with band energies (22 atoms, 3×3×3 k-mesh, bands at 6 k-points): 10 s on 4 vCPUs (Intel Xeon).", "Together these used 7.2 vCPU-minutes."]}}